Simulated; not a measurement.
{"formula": "Ir2PtGe4", "space_group": "C2/m", "property": "Bader charges", "method": {"name": "r²SCAN, with Bader's analysis of the density", "program": "our DFT code", "known_error": "In our tests on over 100 crystals, our DFT code's and VASP's mean charges of an element differed by 0.01 e in the median, and by about 0.3 e at most, in perchlorates, where our DFT code's match a calculation with all the electrons."}, "notes": ["A Bader charge is not an oxidation state: in a salt it's usually smaller, and in an alloy it also counts how the atoms share the space.", "Our own script averages the atoms' charges, and gives any maximum of the density on a bond between two like atoms of a non-metal or metalloid to those atoms.", "Electrons between the atoms, as in an electride, count as an atom's unless the density has a maximum there.", "The values leave out spin–orbit coupling."], "structure": {"cell": {"a": 12.136, "b": 3.653, "c": 6.195, "beta": 114.26}, "sites": [["Ir", "4i", 0.2546, 0, 0.3061], ["Pt", "2a", 0, 0, 0], ["Ge", "4i", 0.163, 0, 0.848], ["Ge", "4i", 0.4005, 0, 0.7042]], "relaxed_in": "r²SCAN", "starting_structure": "a calculated one from the Alexandria database"}, "values": {"mean_charges_e": {"Ir": -0.74, "Pt": -0.8, "Ge": 0.57}, "mean_basin_volumes_Å3": {"Ir": 20.1, "Pt": 20.5, "Ge": 16.1}}, "ground_state": {"method": "r²SCAN", "program": "our DFT code", "energy_above_hull_meV_per_atom": 56, "magnetic_order": "none"}, "run_times": {"this_property": ["Our DFT code, r²SCAN single point with Bader charges (7 atoms, 768 k-points): 15 s on 16 vCPUs (AMD EPYC)."]}}